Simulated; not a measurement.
{"formula": "CdIn2Cl2F2", "space_group": "C2/m", "property": "refractive index and optical absorption", "method": {"name": "r²SCAN+rVV10 by independent particles, moved to HSE06's gap, without excitons, local fields, phonons or spin–orbit coupling", "program": "dft", "known_error": "In our tests on 54 crystals with direct gaps over 1.2 eV, it missed the refractive index measured below the gap by 3% on average, while Abbe numbers were about a quarter too high, and absorption near the edge was often only half the measured."}, "notes": ["Local fields would lower the index and the absorption most for light polarised perpendicular to its layers. In our tests on four layered semiconductors, that index less the one within the layers was 0.2 to 0.6 too high, so a large birefringence may be half the real one, and a small one many times too small or of the wrong sign.", "The onsets share the error of HSE06's gap. In our tests on 31 oxides and halides of Zn, Cd, Ga, In, Ge, Sn or Sb, HSE06's gap was nearly always narrower than the measured one, by 0.55 eV on average.", "Coordinates of k are in the reciprocal axes of the conventional cell.", "The remaining notes are on the crystal's structure and ground state.", "The gap of a halide in r²SCAN+rVV10 is typically 25 to 35% too narrow, by our tests."], "caution": "Some of these results are doubtful; see the notes after them.", "structure": {"cell": {"a": 12.796, "b": 3.742, "c": 7.025, "beta": 108.64}, "sites": [["Cd", "2a", 0, 0, 0], ["In", "4i", 0.2139, 0, 0.73], ["Cl", "4i", 0.4809, 0, 0.7366], ["F", "4i", 0.1856, 0, 0.0556]], "relaxed_in": "r²SCAN+rVV10", "starting_structure": "a calculated one from the Alexandria database"}, "values": {"refractive_index_at_long_wavelengths": 2.08, "electronic_permittivity": 4.32, "refractive_index_at_589_nm": 2.21, "refractive_index_at_589_nm_by_polarisation": {"at 51° from c": 2.06, "at 32° from a": 2.23, "along b": 2.32}, "birefringence_at_long_wavelengths": 0.173, "birefringence_at_589_nm": 0.254, "abbe_number": 10, "onset_of_direct_absorption_at_1_per_μm_eV": 3.33, "onset_above_band_gap_eV": 0.3, "onset_of_direct_absorption_at_10_per_μm_eV": 3.47, "direct_absorption_at_589_nm_per_μm": 0, "efficiency_of_an_ideal_solar_cell_0.5_μm_thick_by_direct_absorption_percent": 1.9}, "ground_state": {"method": "r²SCAN+rVV10", "program": "dft", "energy_above_hull_meV_per_atom": 31, "magnetic_order": "none"}, "notes_on_the_results": {"notes": ["Every transition is moved up by 0.44 eV, which makes the least direct gap 3.33 eV, as in HSE06. The band gap in HSE06 is 3.03 eV, and without phonons nothing is absorbed between the two.", "The transition across r²SCAN+rVV10's least direct gap, at a point near k = (0.99, 0.45, −0.46), is allowed: its Kane energy 2|p|²/m is 2.35 eV, as a mean over polarisations. Another strong transition lies only 0.14 eV higher, and isn't counted.", "Some polarisation reaches 1 per μm at 3.33 eV, and at 3.57 eV all of them do, a spread of 0.24 eV. The first polarisation lies along b and the last at 48° from a, 90° apart.", "Up to 10 eV, the mean ε₂, smoothed by 0.1 eV, has peaks of 5.5 at 4.1 eV, 4.1 at 5.3 eV, 4.2 at 6.2 eV and 3.4 at 8.4 eV.", "Sunlight (AM1.5G) offers 1.7 mA/cm² above the band gap of 3.03 eV, of which a film 500 nm thick on a mirror, with no reflection at its front, absorbs 0.7 by direct transitions. With only the radiative loss of a perfect absorber with that gap, a film's efficiency would be 1.9%. With so indirect a gap a real film also absorbs with a phonon's help, as silicon does, and could be far more efficient."]}, "run_times": {"this_property": ["HSE06 single point with band energies (7 atoms, 72 k-points, bands at 6 k-points): 24 s on 16 vCPUs (Intel Xeon).", "r²SCAN+rVV10 single point with independent-particle optics (7 atoms, 108 k-points, 68 bands, k·p interpolation between the k-points): 49 s on 4 vCPUs (Intel Xeon).", "r²SCAN+rVV10 single point with independent-particle optics (7 atoms, 108 k-points, 1 k-point for the optics, 15 empty bands): 31 s on 4 vCPUs (Intel Xeon).", "Together these used 12 vCPU-minutes."]}}